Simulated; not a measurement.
{"formula": "TlCl", "space_group": "Cmcm", "property": "infrared spectrum", "method": {"name": "r²SCAN+rVV10, from the harmonic vibrations at Γ and the Born charges, with the response to a field in r²SCAN", "program": "dft", "known_error": "In our tests of r²SCAN on 200 measured infrared and Raman lines of 41 crystals, half of the frequencies were within 1.6% and nine in ten within 7%, soft ones worst, but no intensity was compared with a measurement."}, "notes": ["By symmetry, the optical modes are 2Ag + 2B1g + 2B3g, seen in Raman spectra alone; and B1u + B2u + B3u, seen in infrared spectra alone.", "The lines are at their harmonic, transverse frequencies. Stability away from Γ wasn't calculated. Intensities are areas, averaged over directions and for a mole of the formula as it's written. A relative one has the largest as 100, and is null where symmetry forbids the line. Brackets give the direction of the field that is absorbed. Only the main shares of the kinetic energy are given.", "The values leave out spin–orbit coupling.", "The remaining notes are on the crystal's structure and ground state.", "A real form can lie above another if it is made at high pressure or temperature. DFT can also misrank two forms, as r²SCAN puts rutile above anatase, and hcp Co above bcc.", "Without spin–orbit coupling, the gap in r²SCAN+rVV10 of a halide of Tl or Pb is typically about 10% too narrow.", "With spin–orbit coupling a gap in r²SCAN+rVV10 is usually too narrow, so it needn't be nearer the real one than the gap without."], "caution": "Some of these results are doubtful; see the notes after them.", "values": {"infrared_active_lines": 3, "strongest_line_cm-1": 79, "its_intensity_km_per_mol": 145, "total_intensity_km_per_mol": 377, "highest_polar_longitudinal_frequency_cm-1": 179, "lines": [{"frequency_cm-1": 24, "symmetry": "B1g", "relative_intensity": null, "raman_active": true, "kinetic_energy": "Tl 97%"}, {"frequency_cm-1": 42, "symmetry": "B3g", "relative_intensity": null, "raman_active": true, "kinetic_energy": "Tl 92%"}, {"frequency_cm-1": 55, "symmetry": "Ag", "relative_intensity": null, "raman_active": true, "kinetic_energy": "Tl 90%"}, {"frequency_cm-1": 79, "symmetry": "B1u (∥ c)", "relative_intensity": 100, "raman_active": false, "kinetic_energy": "Cl 85%"}, {"frequency_cm-1": 85, "symmetry": "B3u (∥ a)", "relative_intensity": 71, "raman_active": false, "kinetic_energy": "Cl 85%"}, {"frequency_cm-1": 96, "symmetry": "B2u (∥ b)", "relative_intensity": 89, "raman_active": false, "kinetic_energy": "Cl 85%"}, {"frequency_cm-1": 98, "symmetry": "B3g", "relative_intensity": null, "raman_active": true, "kinetic_energy": "Cl 92%"}, {"frequency_cm-1": 99, "symmetry": "B1g", "relative_intensity": null, "raman_active": true, "kinetic_energy": "Cl 97%"}, {"frequency_cm-1": 112, "symmetry": "Ag", "relative_intensity": null, "raman_active": true, "kinetic_energy": "Cl 90%"}]}, "measured": ["Measured on TlCl (Pm-3m): zone-centre LO phonon 158 cm⁻¹ (infrared reflectivity oscillator fit)."], "structure": {"cell": {"a": 4.131, "b": 11.875, "c": 4.788}, "sites": [["Tl", "4c", 0, 0.1107, 0.25], ["Cl", "4c", 0, 0.3606, 0.25]], "relaxed_in": "r²SCAN+rVV10", "starting_structure": "a calculated one from the Materials Project"}, "ground_state": {"method": "r²SCAN+rVV10", "program": "dft", "energy_above_hull_meV_per_atom": 14, "magnetic_order": "none"}, "notes_on_the_results": {"notes": ["The second strongest line, at 96 cm⁻¹, is 89% as strong as the strongest, so a small error could make them change places.", "The Born charges, as means over directions and each element's atoms, are 1.97 for Tl and −1.97 for Cl.", "The remaining notes are on the crystal's structure and ground state.", "The crystal lies 14 meV per atom above another structure of this formula, a measured one (COD 9008794) in space group Pm-3m."]}, "run_times": {"this_property": ["r²SCAN+rVV10 finite-difference Γ-point phonons with their ground state (4 atoms, 144 k-points): 14 s on 16 vCPUs (AMD EPYC).", "r²SCAN DFPT permittivity and Born charges with their ground state (4 atoms, 144 k-points, further k-points of its own for the field's response): 30 s on 4 vCPUs (AMD EPYC).", "Together these used 5.7 vCPU-minutes."]}}